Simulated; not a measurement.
{"formula": "SrCu2O2", "space_group": "I4_1/amd", "property": "relaxed structure and ground state", "method": {"name": "r²SCAN+D3", "program": "dft", "in_general": "The crystal is relaxed with density functional theory in a plane-wave PAW code, using r²SCAN+D3, with spin. That is r²SCAN, a meta-GGA functional, with the D3(BJ) correction for dispersion forces. DFT starts from a learned potential's guess (PET-MAD or PET-OMat) where that lies near the starting structure, and from the starting structure too where the guess goes far. A few collinear magnetic orders are tried wherever a moment survives, and the relaxation keeps the starting symmetry unless such an order lowers it. All this is at 0 K, for perfectly ordered crystals, without zero-point energy, spin–orbit coupling or a Hubbard U. D3 adds an attraction between pairs of atoms, whose strength goes by their elements and their numbers of neighbours. It is used with Becke–Johnson damping and without its three-body term. D4 has one, but its pair terms differ too, since they depend on charges and have other fitted numbers. In the binding between layers, chains or molecules, that difference outweighed the triples in about half of 38 crystals that we compared. For some elements the pairs' strength can change abruptly with the number of neighbours, which put steps of up to 75 meV per atom in the energies of their measured crystals as we scaled the cells. Such steps turned up with Cr, Mn, Fe, Co, Ni, Ge, Mo, Tc, Ru, Pd, In, Sn, W, Re, Tl and Pb, though seldom with some of them.", "caveats": ["r²SCAN binds monovalent Cu in oxides too weakly against divalent Cu and the metal, by about 0.1 eV for each Cu atom in our test against measurement. So it makes Cu₂O unstable against CuO and Cu, though the real one is stable."]}, "notes": ["r²SCAN binds monovalent Cu in oxides too weakly against divalent Cu and the metal, by about 0.1 eV for each Cu atom in our test against measurement. So it makes Cu₂O unstable against CuO and Cu, though the real one is stable."], "values": {"volume_Å3_per_atom": 14.31, "density_g_per_cm3": 5.73, "formation_energy_eV_per_atom": -1.524, "band_gap_eV": 2.05, "least_direct_gap_eV": 2.05, "magnetic_order": "none"}, "structure": {"origin_choice": 2, "cell": {"a": 5.406, "c": 9.793}, "sites": [["Sr", "4a", 0, 0.75, 0.125], ["Cu", "8d", 0, 0, 0.5], ["O", "8e", 0, 0.25, 0.124]], "relaxed_in": "r²SCAN+D3", "starting_structure": "a calculated one from the Materials Project", "before_relaxation": {"space_group": "I4_1/amd", "origin_choice": 2, "cell": {"a": 5.451, "c": 9.829}, "sites": [["Sr", "4a", 0, 0.75, 0.125], ["Cu", "8d", 0, 0, 0.5], ["O", "8e", 0, 0.25, 0.1248]]}}, "notes_on_the_results": {"notes": ["Relaxed SrCu₂O₂: space group I4_1/amd, 10 atoms in the primitive cell, 14.31 Å³ per atom, 5.73 g/cm³", "Neighbours: Sr has 6 O (2 at 2.44 and 4 at 2.70 Å) [SrO₆ octahedron, uneven bonds]. Cu has 2 O at 1.83 Å (180° apart) and 2 Cu at 2.70 Å. O has 2 Cu at 1.83 Å (95° apart) and 3 Sr (1 at 2.44 and 2 at 2.70 Å). The shortest Sr–Cu distance is 3.26 Å and Sr–Sr 3.65 Å.", "Formation energy: −1.524 eV per atom, from fcc Sr (space group Fm-3m, ferromagnetic in r²SCAN+D3, unlike the real metal; the moments lower it by about 8 meV per atom), fcc Cu (space group Fm-3m) and O₂ molecules.", "Magnetism: no moments survive from a start with parallel spins.", "Band gap (r²SCAN+D3): 2.05 eV, direct, at Γ."]}, "run_times": {"this_calculation": ["r²SCAN+D3 single point, 2 runs (10 atoms): 7 s (75 k-points, spin-polarised) and 10 s (245 k-points) on 4 vCPUs.", "r²SCAN+D3 relaxation (10 atoms, 75 k-points, 6 steps): 7 s on 4 vCPUs (AMD EPYC).", "r²SCAN+D3 single point with band energies, 2 runs (10 atoms, 75 k-points): 4 s (bands at 3 k-points) and 13 s (bands at 61 k-points) on 4 vCPUs.", "s-dftd3, D3 dispersion energies at several volumes (10 atoms): 1 s on 4 vCPUs (Intel Xeon).", "Together these used 2.8 vCPU-minutes."]}}